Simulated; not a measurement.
{"formula": "Ta2Co3Ru3", "space_group": "Pmmm", "property": "magnetic moments under pressure", "method": {"name": "r²SCAN, from cells of slightly less and more volume with the shape and atoms relaxed, at 0 K", "program": "dft", "known_error": "In our tests of r²SCAN on three strongly magnetic metals, the net moment's fall with pressure was within 12% of the measured one in two of them, but three times too small in YFe₂, and in 29 crystals whose d ln m/d ln V was 1 or more, another meta-GGA found no magnetic order in half, and typically differed by a factor of two in the rest."}, "notes": ["The values leave out spin–orbit coupling.", "The remaining notes are on the crystal's structure and ground state.", "r²SCAN puts the magnetic metals Cr, Fe and Co too low in energy beside many of their compounds, so one that has been made can seem unstable, most of all where that element is among its competing phases.", "r²SCAN can give a metal moments that are too large, or that the real one lacks, and can choose the wrong order."], "structure": {"cell": {"a": 3.737, "b": 3.838, "c": 7.516}, "sites": [["Ta", "2q", 0, 0, 0.2492], ["Co", "1b", 0.5, 0, 0], ["Co", "2t", 0.5, 0.5, 0.2449], ["Ru", "1d", 0.5, 0, 0.5], ["Ru", "1e", 0, 0.5, 0], ["Ru", "1g", 0, 0.5, 0.5]], "relaxed_in": "r²SCAN", "starting_structure": "a calculated one from the Alexandria database"}, "values": {"log_moment_slope_with_log_volume": 2.92, "hydrostatic_bulk_modulus_GPa": 228}, "ground_state": {"method": "r²SCAN", "program": "dft", "energy_above_hull_meV_per_atom": 101, "magnetic_order": "antiferromagnetic"}, "notes_on_the_results": {"notes": ["With 2% less and more volume (steps of 0.02 in ln V), and the shape and atoms relaxed, in the same magnetic order, the pressure changes by +4.76 and −4.36 GPa, which is a bulk modulus of 228 GPa. Each 1% of volume changes a by 0.34%, b by 0.39% and c by 0.27%.", "The integral of the spin density's size, which is 0.63 μB per atom, changes by −6.11% when squeezed and by +5.56% when stretched, so d ln m/d ln V is 2.92."]}, "run_times": {"this_property": ["r²SCAN relaxation in a fixed cell, 6 runs (16 atoms, 400 k-points, spin-polarised): from 41 s (1 step) to 66 s (4 steps) on 16 vCPUs, summing to 5.1 min."]}}